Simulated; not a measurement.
{"formula": "RhGa4Al", "space_group": "I4/mcm", "property": "optical response and colour of a metal", "method": {"name": "r²SCAN", "program": "dft", "known_error": "In our tests on 21 metals, its reflectance near 633 nm missed the measured one by 4 percentage points in the median, but by 19 to 28 in copper, TiN and AuAl₂, and in an earlier test by 38 in VN."}, "notes": ["The spectrum is that of independent particles, without local fields or spin–orbit coupling. The free electrons' damping isn't calculated, but taken as 0.1 eV. The transitions between bands are smeared by 0.1 eV, and their lifetimes, which would smooth peaks and dips, are left out.", "A reflectance is a flat surface's at normal incidence, and the colour is that of its mirror reflection in daylight. They and ε are means over polarisations. The film is free-standing and has that mean ε, and the sunlight is AM1.5G. The sphere is far smaller than the wavelength, and a value for a range is a mean over photon energy.", "The lowest plasmon is taken as the first energy at which ε₁ rises through zero with an ε₂ under 2, or under 5 if that zero is sharp. The strongest peak of energy loss can lie far higher. Over 8 eV ε₁ often grazes zero, so the plasmon can be many eV wide, and another zero could have counted. Its energy hasn't been tested against measurement."], "values": {"unscreened_plasma_energy_of_free_electrons_eV": 4.16, "least_unscreened_plasma_energy_over_polarisations_eV": 3.58, "polarisation_of_plasmon_and_onset": "along c", "lowest_plasmon_eV": 15.0, "interband_onset_eV": null, "reflectance_percent": {"450 nm": 60, "550 nm": 59, "633 nm": 54, "650 nm": 53}, "permittivity_at_633_nm": {"ε1": 11, "ε2": 25}, "interband_ε2": {"0.5 eV": 61, "0.75 eV": 45, "1 eV": 28, "1.25 eV": 22, "1.5 eV": 23, "2 eV": 26, "3 eV": 20, "5 eV": 8.7}, "colour_CIELAB": {"L*": 81, "a*": -4, "b*": -2, "C*": 4}, "sunlight_absorbed_by_an_opaque_piece_percent": 41, "daylight_through_a_10_nm_film_percent": 13, "width_of_hyperbolic_range_eV": 0.0, "absorption_of_a_small_sphere_in_water_um2_per_um3": {"400 to 700 nm": 9.2, "700 to 1350 nm": 4.9}, "mean_interband_ε2_from_800_to_2500_nm": 34}, "structure": {"cell": {"a": 6.41, "c": 9.614}, "sites": [["Rh", "4a", 0, 0, 0.25], ["Ga", "16l", 0.1502, 0.6502, 0.1418], ["Al", "4c", 0, 0, 0]], "relaxed_in": "r²SCAN", "starting_structure": "a guess, made by putting other elements into another crystal's structure, and relaxing or resizing it with learned potentials"}, "ground_state": {"method": "r²SCAN", "program": "dft", "energy_above_hull_meV_per_atom": 27, "magnetic_order": "none"}, "notes_on_the_results": {"notes": ["The free electrons' plasma energy is 4.16 eV (3.6 across c and 5.1 along c). The plasmon is given for light polarised along c, where the crystal conducts best. That polarisation's ε₁ first rises through zero at 1.72 eV, but with an ε₂ of 29 that is too damped to count as a plasmon. The lowest zero that is sharp, or has little loss, is the plasmon at 15.00 eV.", "Up to 8 eV, the mean ε₂ of the transitions between bands has a local peak of 34 at 2.3 eV. For light polarised along c, the ε₂ of the transitions between bands is already over 1 at 0.3 eV, the lowest energy that is looked at, so no onset is given. A clear window, in which it stays under 1 just above the plasmon, is looked for only where the plasmon lies under 5 eV.", "At 633 nm, depending on the polarisation, it reflects 51% across c and 59% along c, a contrast of 8 points.", "Between 0.5 and 5 eV, a small sphere of it in water absorbs with its most prominent peak at 1.07 eV, where its cross-section for each volume is 5.1 μm² per μm³ and ε is 1.1 + 16i for the polarisation that absorbs most. By 5 eV that cross-section has risen further, to 52. The sphere's plasmon needs ε₁ near −3.5 and a small ε₂.", "From 1.06 eV to 1.71 eV, ε₁ is negative for one polarisation and positive for another, and that is the widest of several such stretches. But to count as hyperbolic it has to be larger in size than ε₂ in both, and no such range is 0.05 eV wide. Within that stretch it comes nearest at 1.21 eV, where ε is 9.5 + 17i across c and −20 + 35i along c."]}, "run_times": {"this_property": ["r²SCAN single point with independent-particle optics (12 atoms, 7×7×7 k-mesh, 143 bands, k·p interpolation between the k-points): 1.7 min on 4 vCPUs (AMD EPYC)."]}}